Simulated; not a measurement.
{"formula": "Ca4Al6WO16", "space_group": "I-43m", "property": "a first look at the mean thermal expansion and, from orthorhombic up, each axis's", "method": {"name": "quasi-harmonic phonons in a learned potential, starting from the crystal as relaxed in r²SCAN", "program": "the learned potential PET-OMat", "settings": {"potential": "PET-OMat"}, "in_general": "The potential, not DFT, relaxes the crystal, whose phonons are calculated with it pulled and pushed. Grüneisen's relation gives the expansion, at the volume of 0 K. A potential's phonons can change erratically with strain. Which axis expands most is often wrong. The potential gives the forces and stresses. Our own scripts relax the crystal and take its compliance and force constants by finite differences, phonopy interpolates those, and the scripts sum over the modes."}, "values": {"mean_linear_thermal_expansion_at_300_K_by_a_learned_potential_in_10⁻⁶/K": null, "mean_linear_thermal_expansion_from_300_to_1000_K_by_a_learned_potential_in_10⁻⁶/K": null, "mean_Grüneisen_parameter_at_300_K_by_a_learned_potential": null, "thermal_pressure_coefficient_at_300_K_by_a_learned_potential_in_MPa/K": null, "Reuss_bulk_modulus_at_300_K_by_a_learned_potential_in_GPa": null, "heat_capacity_at_constant_pressure_at_300_K_by_a_learned_potential_in_J/(K·mol_of_atoms)": null, "thermal_expansion_along_a_at_300_K_by_a_learned_potential_in_10⁻⁶/K": null, "thermal_expansion_along_b_at_300_K_by_a_learned_potential_in_10⁻⁶/K": null, "thermal_expansion_along_c_at_300_K_by_a_learned_potential_in_10⁻⁶/K": null}, "structure": {"cell": {"a": 9.362}, "sites": [["Ca", "8c", 0.2499, 0.2499, 0.2499], ["Al", "12d", 0.25, 0.5, 0], ["W", "2a", 0, 0, 0], ["O", "8c", 0.1095, 0.1095, 0.1095], ["O", "24g", 0.1542, 0.1542, 0.542]], "relaxed_in": "r²SCAN", "starting_structure": "a calculated one from the Materials Project"}, "notes_on_the_results": {"notes": ["Thermal expansion, quasi-harmonic to first order, in the learned potential PET-OMat, which learned PBE: not settled, since on a structure that the potential relaxed and DFT didn't, the crystal's phonons, averaged over its pulls and pushes, have an imaginary mode of 54i cm⁻¹ at q = (1/5, 1/10, 0), which has 62% of its kinetic energy on O. It may be unstable, or turn so under a slight strain, but a potential can also invent such a mode. Here q is in the reciprocal axes of the conventional cell."]}, "run_times": {"this_calculation": ["The learned potential PET-OMat, relaxation (27 atoms): 13 s on 4 vCPUs (AMD EPYC).", "The learned potential PET-OMat, relaxation, and quasi-harmonic phonons in supercells (27-atom unit cell): 2.9 min on 4 vCPUs (AMD EPYC).", "Together these used 12 vCPU-minutes."]}}